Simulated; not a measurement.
{"formula": "LiTaO3", "space_group": "Pnma", "property": "Bader charges", "method": {"name": "r²SCAN, with Bader's analysis of the density", "program": "our DFT code", "known_error": "In our tests on over 100 crystals, our DFT code's and VASP's mean charges of an element differed by 0.01 e in the median, and by about 0.3 e at most, in perchlorates, where our DFT code's match a calculation with all the electrons."}, "notes": ["A Bader charge is not an oxidation state: in a salt it's usually smaller, and in an alloy it also counts how the atoms share the space.", "Our own script averages the atoms' charges, and gives any maximum of the density on a bond between two like atoms of a non-metal or metalloid to those atoms.", "The values leave out spin–orbit coupling.", "The remaining notes are on the crystal's structure and ground state.", "In a wide-gap oxide of Ti, V, Nb, Ta, Mo or W, the gap in r²SCAN is typically 0 to 15% below the measured edge of absorption, by our tests."], "structure": {"cell": {"a": 5.076, "b": 8.498, "c": 4.701}, "sites": [["Li", "4a", 0, 0, 0], ["Ta", "4c", 0.0565, 0.25, 0.4431], ["O", "4c", 0.3918, 0.25, 0.6924], ["O", "8d", 0.2022, 0.6023, 0.7068]], "relaxed_in": "r²SCAN", "starting_structure": "a calculated one from the Materials Project"}, "values": {"mean_charges_e": {"Li": 0.9, "Ta": 2.97, "O": -1.29}, "mean_basin_volumes_Å3": {"Li": 2.8, "Ta": 9.5, "O": 12.8}}, "ground_state": {"method": "r²SCAN", "program": "our DFT code", "energy_above_hull_meV_per_atom": 111, "magnetic_order": "none"}, "notes_on_the_results": {"notes": ["The remaining notes are on the crystal's structure and ground state.", "The crystal lies 111 meV per atom above another structure of this formula, a measured one (COD 2101846) in space group R3c."]}, "run_times": {"this_property": ["Our DFT code, r²SCAN single point with Bader charges (20 atoms, 192 k-points): 22 s on 4 vCPUs (AMD EPYC)."]}}